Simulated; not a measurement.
{"material": "amorphous SiO₂/largely crystalline HfO₂ with an oxide layer of 75% Ta and 25% Ga", "family": "dipole layers between amorphous silica and largely crystalline hafnia", "design": {"dopant": "Ga", "codopant": "Ta", "share": 75}, "added_cations_1e14_per_cm2": {"Ga": 1.81, "Ta": 5.44}, "method": "Learned potentials made this structure. NEP89 quenched the two films, and PET-MAD relaxed them, and then, with every mass set to 25 u, melted the middle of the stack at 5000 K, held it at 3200 K for 4.5 ps, cooled it to 1400 K in 9 ps and then to 100 K, and relaxed it. r²SCAN at 500 eV (PAW, Γ point, dipole correction) then relaxed it for up to 12 steps, towards 0.12 eV/Å. Atoms tagged 0 stayed where the potentials put them, and those tagged 2 moved as one body. The undoped stacks' and crystalline oxides' values were calculated beforehand in the DFT code, with the same PAW files. A threshold shift is the vacuum step of a blank, which is the same stack with a layer of HfO₂, less this stack's.", "check_against_measurements": "This method missed its check: for six elements, differences between mean shifts were 0.32 V off, where 0.25 was allowed and predicting no change gives 0.44. That supports a large change's direction, and not its size. The other quantities are unchecked. No measured shift was compared for Ga.", "limits": "There is no silicon channel, gate metal or fixed charge, and the layer was put at the interface by hand. The potentials have no explicit long-range electrostatics. PET-MAD's energies favour large dipoles more than r²SCAN's do, so it probably exaggerates differences between layers. The slab's free faces can set its gap. The melt's height is fixed by an assumed volume for each oxide, which the added thickness mostly repeats.", "note": "This is one small glass. Its step scatters from glass to glass by 0.6 to 1.2 V, depending on the layer, so only the mean of many is a prediction. A state's shares are as the DFT code divides it among the atoms, and another division would give other shares.", "zero_of_the_shifts": "The blank only adds HfO₂ to HfO₂, which should shift nothing, yet its vacuum step lies 0.26 ± 0.05 V from that of the stack with no layer, for an unknown cause. So the zero of these shifts is unsure by about that much, and those from the blank were mostly more negative than the measured ones. This layer's mean shift is negative from the blank and positive from the stack with no layer, so the calculation doesn't show which way it moves a threshold.", "threshold_shift_of_all_cells_V": {"mean": -0.124, "standard_error": 0.075, "cells": 127, "mean_from_the_stack_with_no_layer": 0.145}, "r2SCAN": {"vacuum_step_hafnia_less_silica_eV": -2.518, "slab_gap_eV": 3.34, "highest_filled_state_shares": {"Si": 0.03, "O": 0.95, "Hf": 0.0, "Ta": 0.03, "Ga": 0.0}, "lowest_empty_state_shares": {"Si": 0.0, "O": 0.36, "Hf": 0.12, "Ta": 0.52, "Ga": 0.0}, "threshold_shift_V": 0.213, "largest_force_left_eV_per_angstrom": 0.06, "dopants": {"Ga": {"effective_coordination_number": 4.83, "oxygen_bond_angstrom": 1.903, "share_of_its_oxygens_on_Si": 0.5, "share_of_its_oxygens_on_Hf": 0.6}, "Ta": {"effective_coordination_number": 5.29, "oxygen_bond_angstrom": 1.964, "share_of_its_oxygens_on_Si": 0.41, "share_of_its_oxygens_on_Hf": 0.52}}, "Si_O_Si_bridges": 38, "oxygens_on_one_Si": 19, "O_O_bonds": 0}, "structure_from_the_learned_potentials": {"cell_angstrom": [10.5, 10.5, 30.0], "elements": "Si O Si Si Si O O Si O O Si O O O O O Si O Si O O O O Si O Si Si O O O O Si O O O Si Si Si O O O Si Si Si Si O Si O O O O O O Si O O Si O O O O O O O O O Si O O Si O O Hf Hf O O O O Hf O Hf O O O O O O O Hf O O O O Hf Hf O O O Hf Hf O O Hf Hf O O O Hf O O O O O O O Hf Hf O Hf O O O O O O O O Hf O Hf O Hf Hf O O Hf O Hf O Hf O Hf Hf O Ta O O O O Ta O O Ta O O O Ta Ga O O Ga O O Ta O Ta O O O O", "tags": "00010100000110000111010101100011010000111011011010101100001101001110101121222121112211121121222212212221221122112221221111221112121121122122111111111111111111111111111111", "positions_angstrom": [[4.517, 4.554, 6.418], [3.075, 4.313, 7.111], [4.161, 9.939, 6.435], [5.636, 5.749, 11.4], [8.043, 7.101, 6.5], [4.181, 0.752, 10.504], [4.951, 3.144, 5.761], [3.866, 0.668, 8.916], [1.1, 3.578, 8.778], [8.564, 9.489, 8.866], [5.426, 1.963, 6.778], [9.271, 0.434, 10.875], [4.731, 9.589, 14.858], [9.339, 2.092, 8.506], [1.422, 2.11, 6.67], [8.844, 5.83, 5.904], [1.598, 0.598, 7.251], [2.972, 8.286, 13.358], [3.322, 9.744, 14.05], [6.718, 9.957, 10.562], [9.036, 8.365, 6.562], [6.687, 6.3, 12.595], [6.899, 2.22, 7.344], [9.906, 3.471, 12.258], [2.257, 0.732, 8.729], [6.421, 5.916, 14.186], [8.291, 9.701, 10.436], [7.51, 6.721, 7.998], [4.508, 1.939, 8.132], [8.569, 0.456, 6.609], [3.003, 4.984, 13.813], [8.679, 9.208, 13.122], [5.689, 4.797, 7.524], [2.48, 6.503, 15.864], [2.621, 10.382, 6.215], [6.006, 6.187, 8.297], [9.541, 4.578, 6.619], [8.461, 1.982, 7.125], [4.201, 6.461, 11.716], [5.982, 6.113, 9.891], [8.65, 8.551, 11.607], [9.264, 9.726, 7.399], [1.936, 3.83, 13.402], [3.645, 5.798, 15.028], [1.624, 3.633, 7.225], [1.379, 0.202, 11.388], [10.444, 0.52, 11.99], [5.227, 0.574, 5.963], [5.312, 8.771, 12.304], [0.638, 4.596, 6.36], [1.524, 3.162, 14.838], [5.017, 7.252, 7.576], [8.732, 8.348, 14.519], [4.329, 7.649, 12.784], [9.304, 4.631, 8.253], [4.519, 5.859, 5.427], [5.155, 7.275, 5.949], [0.322, 10.137, 7.444], [7.212, 0.882, 16.329], [10.058, 10.039, 13.224], [6.736, 7.377, 5.566], [8.444, 3.605, 12.895], [4.384, 8.617, 5.528], [4.37, 9.854, 8.074], [0.542, 4.48, 12.835], [9.738, 3.677, 10.673], [0.64, 2.793, 16.114], [8.979, 3.137, 6.103], [4.848, 6.757, 14.232], [10.008, 3.449, 9.138], [2.661, 2.904, 12.327], [6.782, 3.602, 17.344], [3.469, 2.822, 23.053], [1.812, 6.656, 20.461], [8.712, 1.411, 22.568], [3.471, 1.449, 24.528], [1.722, 3.939, 22.751], [3.45, 7.869, 20.859], [10.47, 2.825, 23.049], [6.967, 2.528, 20.724], [5.194, 1.19, 20.398], [10.095, 6.911, 16.757], [5.218, 1.411, 22.567], [3.467, 6.709, 24.498], [5.239, 4.858, 19.015], [10.46, 7.42, 20.814], [2.039, 10.17, 14.884], [1.724, 9.196, 22.739], [5.19, 6.374, 20.416], [3.544, 10.495, 20.494], [6.97, 4.27, 24.572], [1.222, 5.06, 19.344], [3.466, 4.267, 24.573], [10.472, 8.079, 23.019], [5.218, 5.417, 24.137], [8.718, 3.936, 22.757], [6.889, 10.439, 20.648], [3.475, 9.505, 24.557], [8.722, 0.155, 24.145], [1.616, 0.889, 20.473], [5.217, 3.937, 22.761], [10.472, 4.27, 24.566], [6.972, 8.076, 23.024], [5.343, 10.482, 16.459], [10.469, 6.709, 24.491], [5.215, 6.664, 22.545], [3.567, 2.485, 21.023], [8.664, 6.584, 20.348], [5.227, 9.194, 22.742], [1.722, 6.669, 22.541], [1.668, 10.036, 18.861], [6.281, 4.34, 14.216], [6.967, 1.451, 24.529], [10.474, 9.507, 24.557], [10.471, 1.45, 24.518], [8.78, 1.054, 20.475], [3.474, 8.077, 23.021], [6.967, 6.71, 24.5], [3.52, 9.067, 19.025], [3.414, 5.352, 20.752], [4.772, 2.45, 18.835], [10.209, 2.641, 20.919], [8.714, 6.666, 22.542], [6.976, 9.506, 24.563], [9.009, 4.824, 19.342], [6.976, 5.408, 20.704], [10.376, 10.499, 20.771], [1.721, 5.417, 24.13], [8.366, 10.346, 18.729], [6.967, 2.823, 23.054], [1.594, 2.484, 19.287], [1.475, 10.16, 16.782], [8.719, 5.417, 24.132], [8.227, 7.577, 18.602], [7.06, 7.912, 20.825], [5.224, 0.155, 24.146], [1.725, 1.413, 22.566], [7.141, 3.935, 19.282], [8.722, 9.194, 22.74], [1.725, 0.155, 24.143], [3.482, 9.648, 17.102], [3.187, 3.779, 19.504], [1.291, 5.922, 17.321], [4.653, 1.871, 16.214], [8.841, 0.944, 17.06], [3.073, 4.144, 17.546], [6.703, 1.787, 11.326], [1.343, 1.559, 16.891], [3.809, 0.304, 12.913], [5.863, 0.191, 12.149], [5.826, 1.649, 13.616], [5.28, 7.83, 18.991], [8.443, 7.792, 16.286], [6.963, 8.892, 16.956], [9.869, 9.851, 16.625], [4.716, 5.063, 15.96], [6.938, 9.048, 19.153], [10.458, 3.532, 19.205], [9.647, 2.179, 15.846], [0.388, 4.059, 17.119], [2.796, 1.24, 11.681], [9.027, 2.227, 18.639], [2.187, 7.36, 18.563], [4.917, 3.501, 17.055], [7.318, 6.478, 15.432], [6.618, 3.055, 12.717], [5.42, 10.309, 18.634], [7.369, 10.157, 13.218], [10.46, 2.008, 12.61], [5.546, 4.162, 11.575]]}, "structure_after_r2SCAN": {"cell_angstrom": [10.5, 10.5, 30.0], "elements": "Si O Si Si Si O O Si O O Si O O O O O Si O Si O O O O Si O Si Si O O O O Si O O O Si Si Si O O O Si Si Si Si O Si O O O O O O Si O O Si O O O O O O O O O Si O O Si O O Hf Hf O O O O Hf O Hf O O O O O O O Hf O O O O Hf Hf O O O Hf Hf O O Hf Hf O O O Hf O O O O O O O Hf Hf O Hf O O O O O O O O Hf O Hf O Hf Hf O O Hf O Hf O Hf O Hf Hf O Ta O O O O Ta O O Ta O O O Ta Ga O O Ga O O Ta O Ta O O O O", "tags": "00010100000110000111010101100011010000111011011010101100001101001110101121222121112211121121222212212221221122112221221111221112121121122122111111111111111111111111111111", "positions_angstrom": [[4.517, 4.554, 6.418], [3.075, 4.313, 7.111], [4.161, 9.939, 6.435], [5.423, 5.762, 11.359], [8.043, 7.101, 6.5], [4.044, 0.76, 10.537], [4.951, 3.144, 5.761], [3.866, 0.668, 8.916], [1.1, 3.578, 8.778], [8.564, 9.489, 8.866], [5.426, 1.963, 6.778], [8.969, 0.473, 10.914], [4.281, 9.487, 14.864], [9.339, 2.092, 8.506], [1.422, 2.11, 6.67], [8.844, 5.83, 5.904], [1.598, 0.598, 7.251], [2.642, 8.217, 13.244], [2.919, 9.668, 13.984], [6.503, 9.944, 10.494], [9.036, 8.365, 6.562], [6.402, 6.305, 12.61], [6.899, 2.22, 7.344], [9.622, 3.465, 12.253], [2.257, 0.732, 8.729], [6.091, 5.891, 14.179], [8.09, 9.706, 10.39], [7.51, 6.721, 7.998], [4.508, 1.939, 8.132], [8.569, 0.456, 6.609], [2.661, 4.949, 13.776], [8.4, 9.173, 13.074], [5.689, 4.797, 7.524], [2.085, 6.474, 15.816], [2.621, 10.382, 6.215], [6.006, 6.187, 8.297], [9.541, 4.578, 6.619], [8.461, 1.982, 7.125], [3.975, 6.466, 11.613], [5.921, 6.126, 9.894], [8.408, 8.54, 11.555], [9.264, 9.726, 7.399], [1.592, 3.784, 13.423], [3.271, 5.785, 14.984], [1.624, 3.633, 7.225], [1.064, 0.279, 11.34], [10.148, 0.543, 12.013], [5.227, 0.574, 5.963], [5.032, 8.767, 12.29], [0.638, 4.596, 6.36], [1.138, 3.147, 14.876], [5.017, 7.252, 7.576], [8.387, 8.287, 14.458], [4.04, 7.625, 12.718], [9.304, 4.631, 8.253], [4.519, 5.859, 5.427], [5.155, 7.275, 5.949], [0.322, 10.137, 7.444], [6.683, 0.881, 16.274], [9.784, 9.997, 13.206], [6.736, 7.377, 5.566], [8.124, 3.687, 12.764], [4.384, 8.617, 5.528], [4.37, 9.854, 8.074], [0.216, 4.478, 12.888], [9.686, 3.622, 10.666], [0.156, 2.718, 16.068], [8.979, 3.137, 6.103], [4.5, 6.711, 14.191], [10.008, 3.449, 9.138], [2.311, 2.847, 12.359], [6.214, 3.489, 17.353], [2.865, 2.73, 23.009], [1.228, 6.581, 20.412], [8.108, 1.319, 22.524], [2.867, 1.358, 24.483], [1.118, 3.848, 22.707], [2.861, 7.793, 20.816], [9.866, 2.733, 23.004], [6.367, 2.462, 20.678], [4.61, 1.111, 20.348], [9.668, 6.887, 16.737], [4.614, 1.319, 22.523], [2.863, 6.617, 24.454], [4.672, 4.77, 18.997], [9.882, 7.344, 20.792], [1.61, 10.041, 14.822], [1.12, 9.104, 22.695], [4.606, 6.302, 20.365], [2.976, 10.406, 20.461], [6.366, 4.178, 24.528], [0.658, 4.977, 19.311], [2.862, 4.175, 24.529], [9.869, 7.988, 22.975], [4.614, 5.326, 24.093], [8.114, 3.845, 22.712], [6.322, 10.369, 20.614], [2.872, 9.414, 24.513], [8.118, 0.063, 24.101], [1.056, 0.807, 20.408], [4.614, 3.846, 22.717], [9.868, 4.178, 24.522], [6.368, 7.984, 22.979], [4.841, 10.414, 16.446], [9.865, 6.618, 24.447], [4.611, 6.573, 22.501], [2.954, 2.394, 20.977], [8.09, 6.535, 20.308], [4.623, 9.102, 22.698], [1.118, 6.577, 22.497], [1.113, 9.956, 18.794], [5.974, 4.316, 14.202], [6.363, 1.36, 24.484], [9.87, 9.415, 24.513], [9.868, 1.359, 24.474], [8.211, 0.998, 20.423], [2.87, 7.985, 22.977], [6.363, 6.618, 24.456], [2.96, 8.992, 18.98], [2.831, 5.277, 20.71], [4.122, 2.359, 18.786], [9.614, 2.591, 20.87], [8.11, 6.574, 22.498], [6.372, 9.414, 24.518], [8.445, 4.782, 19.316], [6.399, 5.36, 20.666], [9.806, 10.445, 20.714], [1.117, 5.326, 24.086], [7.802, 10.332, 18.681], [6.363, 2.731, 23.01], [1.008, 2.399, 19.222], [0.965, 10.044, 16.689], [8.115, 5.325, 24.088], [7.732, 7.571, 18.587], [6.481, 7.848, 20.782], [4.621, 0.063, 24.102], [1.122, 1.321, 22.522], [6.59, 3.884, 19.27], [8.118, 9.103, 22.696], [1.121, 0.064, 24.099], [2.955, 9.589, 17.067], [2.59, 3.705, 19.469], [0.879, 5.813, 17.244], [4.125, 1.803, 16.169], [8.305, 0.905, 17.004], [2.518, 4.167, 17.509], [6.505, 1.788, 11.293], [0.817, 1.436, 16.818], [3.454, 0.246, 12.898], [5.598, 0.175, 12.086], [5.47, 1.627, 13.503], [4.728, 7.769, 18.946], [8.064, 7.833, 16.257], [6.472, 8.87, 16.934], [9.296, 9.757, 16.577], [4.282, 4.983, 15.926], [6.392, 8.991, 19.104], [9.885, 3.475, 19.13], [9.157, 2.108, 15.781], [-0.133, 3.972, 17.086], [2.543, 1.22, 11.635], [8.475, 2.186, 18.584], [1.67, 7.26, 18.516], [4.367, 3.423, 17.032], [6.925, 6.494, 15.444], [6.318, 3.057, 12.65], [4.863, 10.262, 18.603], [7.097, 10.137, 13.169], [10.094, 1.998, 12.718], [5.265, 4.172, 11.52]]}, "run_times": ["melt and quench of 2 cells with the learned potential PET-MAD, 64 runs (170 atoms): 2,412 to 5,219 s each on 4 vCPUs (AMD EPYC, Intel Xeon).", "r²SCAN relaxation, 128 runs (170 atoms): 120 to 754 s each on 16 vCPUs (AMD EPYC, Intel Xeon).", "HSE06 single point, 4 runs (170 atoms): 473 to 785 s each on 16 vCPUs (AMD EPYC, Intel Xeon)."]}